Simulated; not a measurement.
{"formula": "FeNi6Cu", "space_group": "P4/mmm", "property": "magnetocrystalline anisotropy and orbital moments", "method": {"name": "r²SCAN with spin–orbit coupling, in the projected form, by second variation, summed by tetrahedra", "program": "dft", "known_error": "On 20 ferromagnetic metals in our tests, given their measured structures and orders, it had the measured easy direction for 16 and the anisotropy constant within a factor of two for 10, but another order can reverse its sign. r²SCAN has no unique form for spins that can tilt. On 60 random magnets with small cells, in the DFT code but with smearing, older PAW data and coarser k-meshes, the spin–orbit part in its multicollinear form, which we trust less, differed from the projected form's by a median of 21%, and had the other sign for 6. In the projected form, second variation came within 10% of self-consistent runs for 56 of the 58 of those that had both."}, "notes": ["The anisotropy is for 0 K, and includes the dipolar energy. We haven't tested the orbital moments against measurements.", "An element's sites are numbered as they come in the structure.", "The remaining notes are on the crystal's structure and ground state.", "r²SCAN puts the magnetic metals Cr, Fe and Co too low in energy beside many of their compounds, so one that has been made can seem unstable, most of all where that element is among its competing phases.", "r²SCAN can give a metal moments that are too large, or that the real one lacks, and can choose the wrong order."], "structure": {"cell": {"a": 3.507, "c": 6.996}, "sites": [["Fe", "1a", 0, 0, 0], ["Ni", "1c", 0.5, 0.5, 0], ["Ni", "1d", 0.5, 0.5, 0.5], ["Ni", "4i", 0, 0.5, 0.248], ["Cu", "1b", 0, 0, 0.5]], "relaxed_in": "r²SCAN", "starting_structure": "a calculated one from the Alexandria database"}, "values": {"anisotropy_constant_MJ_per_m3": -0.28, "anisotropy_energy_meV_per_magnetic_atom": -0.021, "easy_plane_at_right_angles_to": "c", "direction_is_clear_of_the_k_point_error": true, "field_that_turns_it_out_of_the_plane_T": 0.76, "spin_magnetisation_T": 0.92, "orbital_moments_μB": {"spins along c": {"Fe": 0.054, "Ni1": 0.039, "Ni2": 0.056, "Ni3": 0.041}, "spins along a": {"Fe": 0.05, "Ni1": 0.037, "Ni2": 0.05, "Ni3": 0.042}}}, "ground_state": {"method": "r²SCAN", "program": "dft", "energy_above_hull_meV_per_atom": 24, "magnetic_order": "ferromagnetic"}, "notes_on_the_results": {"notes": ["Spin–orbit coupling is added to the collinear state by second variation. In r²SCAN the spin moments within atomic spheres are Fe 3.12, Ni1 0.75, Ni2 0.67, Ni3 0.70 μB. The magnetic atoms are taken to be those of Fe, Ni1, Ni2 and Ni3.", "The spins lie in the plane at right angles to c. Along c they cost 0.0213 meV per magnetic atom more, so K = −0.277 MJ/m³, to within about 0.026 from the k-points and how they are summed.", "In meV per magnetic atom, the energy along a less that along c is made of −0.0140 from spin–orbit coupling in second variation with smearing, −0.0008 from removing the smearing and −0.0065 from the dipolar fields between the atoms (without a sample's shape). Half the change in each element's spin–orbit energy is Fe +0.0048, Ni −0.0181, Cu −0.0010. That splits what two elements cause together equally between them, and would add up to the first part if second order were exact.", "Orbital moments are means over a site's atoms, projected on orthogonalised (Löwdin) atomic orbitals, in second variation, and positive where parallel to the atom's spin.", "As a magnet it has no easy axis, and so no magnetic hardness.", "The dipolar part is summed over the spin density of the run without spin–orbit coupling. It leaves out each atom's field on itself, taking an atom to be all the points that lie nearest to it.", "In its projected form, r²SCAN sees the spin density only along the direction that is being tested, so a tilt of the spins away from that direction has no exchange field.", "The finest k-mesh has 3,456 points. The directions' energies are summed on it by tetrahedra, which have no smearing but converge more slowly with the k-mesh. The density, the spin and orbital moments and the elements' shares have a Gaussian smearing of 0.1 eV. The PAW data and the cutoff, of 561 eV, are the defaults of the DFT code."]}, "run_times": {"this_property": ["r²SCAN single point (8 atoms, 432 k-points, spin-polarised): 43 s on 4 vCPUs (Intel Xeon).", "NumPy and SciPy, dipolar sum over the spin density: 8 s on 4 vCPUs (Intel Xeon).", "r²SCAN single point with force-theorem magnetic anisotropy, continued from the converged state (8 atoms, 432 k-points, 3,456-point k-mesh for the non-self-consistent bands, spin-polarised): 5.4 min on 4 vCPUs (Intel Xeon).", "Together these used 25 vCPU-minutes."]}}